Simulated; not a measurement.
{"formula": "Sr4PtAu", "space_group": "P4/mmm", "property": "Mössbauer parameters", "of": {"nucleus": "197Au"}, "method": {"name": "r²SCAN", "program": "dft", "known_error": "Those of linear gold(I) were 11 to 38% too small, and those of square-planar gold(III) up to 1.9 mm/s off, most of all where the measured one is near zero."}, "notes": ["Spin–orbit coupling is left out, which can move the gradients at and beside Pt and Au. In our tests it moved some heavy elements' by next to nothing, and Bi's in Bi₂Se₃ by over half.", "The line was fitted to shifts from −1.47 to +2.45 mm/s, so one outside that range may be further off."], "values": {"sites": {"Au": {"isomer_shift_mm_per_s": null, "quadrupole_splitting_mm_per_s": -0.23, "Vzz_1e21_V_per_m2": -2.14, "asymmetry": 0, "Vzz_axis": "along c"}}}, "structure": {"cell": {"a": 5.291, "c": 7.506}, "sites": [["Sr", "4i", 0, 0.5, 0.2426], ["Pt", "1a", 0, 0, 0], ["Au", "1d", 0.5, 0.5, 0.5]], "relaxed_in": "r²SCAN", "starting_structure": "a calculated one from the Alexandria database"}, "ground_state": {"method": "r²SCAN", "program": "dft", "energy_above_hull_meV_per_atom": 39, "magnetic_order": "none"}, "notes_on_the_results": {"notes": ["The parameters are for atoms at rest. Velocities are for the γ ray of 77.3 keV. The splitting has the sign of eQVzz, for the ground level's tabulated quadrupole moment Q of +547 mb (Stone, IAEA, INDC(NDS)-0833, 2021).", "At Au the isomer shift comes out as +7.26 mm/s.", "By Löwdin's projections in the DFT code, Au's d orbitals hold 9.68 electrons, and dxy + dx²−y² − (dxz + dyz)/2 − dz² is +0.01, with z along the axis of Vzz. These counts move charge from anions to cations, so they compare only between sites with like neighbours, and to about 0.03 electron. A positive imbalance makes Vzz more positive, but uneven p orbitals, which aren't counted, often outweigh it.", "The isomer shift is against a source in Pt, from the density at the nucleus by a straight line that is fitted to the measured shifts of 12 sites. It misses those by nearly a fifth of their range, so the shift isn't given as a value."]}, "run_times": {"this_property": ["r²SCAN single point with electric field gradients (6 atoms, 1,936 k-points): 31 s on 4 vCPUs (Intel Xeon).", "r²SCAN single point with electric field gradients on a coarser k-mesh as a check (6 atoms, 864 k-points): 19 s on 4 vCPUs (Intel Xeon).", "r²SCAN single point (6 atoms, 490 k-points): 20 s on 4 vCPUs (AMD EPYC).", "Together these used 4.7 vCPU-minutes."]}}